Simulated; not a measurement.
{"formula": "Ca2Mg2CuP3", "space_group": "P6_3/mmc", "property": "orbital make-up of the electronic states", "method": {"name": "r²SCAN, with Löwdin's projections of the states", "program": "our DFT code", "known_error": "In our tests on 61 crystals, our DFT code and VASP agreed within 0.05 eV on a centre and 1 point on a share nine times in ten, but another choice of orbitals often changes a share by 10 to 60% of itself, and typically moves a centre by 0.1 eV, or by 0.3 for an early metal's d and 0.7 for a metal's p."}, "notes": ["Our DFT code projects the states on free atoms' orbitals, made orthogonal by Löwdin's method, and our own script averages over energy, so counts and shares are approximate.", "A shell's centre is the mean energy of the middle 80% of its filled states, over all its element's atoms, and its marks are the means around their 10% and 90% points. Its count includes its share of the bonds, so a formally empty shell has one too.", "Energies are from the valence-band top, and states are counted down to −12 eV, or −17 for P 3p. A shell may have gaps between its marks, so its centre is a mean and needn't be a level. Weight in a distant band can pull a mark far out, and the centre too.", "The shares of the highest filled and the lowest empty state are means over any states that are degenerate with them. Those within 0.3 eV can differ, since a flatter band nearby can outweigh that state.", "The rest of the states lies in shells that aren't named, such as most elements' outer s, or in no orbital, as between the atoms. Most metals' empty p shells aren't projected on, so their neighbours' counts and shares take in part of that weight.", "The empty d shell of Ca is projected on for the shares, and not for the counts.", "The d shell of Ca is wide enough to take in part of the neighbours' states, so its weight in the filled states can be too high."], "values": {"filled_shells": {"Cu 3d": {"electrons_per_atom": 9.8, "centre_eV": -3.1, "lower_mark_eV": -4.1, "upper_mark_eV": -1.9}, "P 3p": {"electrons_per_atom": 4.9, "centre_eV": -2.9, "lower_mark_eV": -4.7, "upper_mark_eV": -1.5}}, "shares_within_0.3_eV_of_the_valence_band_top_percent": {"P 3p": 55, "Cu 3d": 26, "Ca 3d": 12, "the rest": 6}, "shares_within_0.3_eV_of_the_conduction_band_bottom_percent": {"Ca 3d": 59, "P 3p": 6, "Cu 3d": 2, "the rest": 34}, "shares_of_the_highest_filled_state_percent": {"P 3p": 60, "Cu 3d": 25, "Ca 3d": 11, "the rest": 5}, "shares_of_the_lowest_empty_state_percent": {"Ca 3d": 57, "P 3p": 5, "Cu 3d": 2, "the rest": 36}}, "structure": {"cell": {"a": 4.142, "c": 21.77}, "sites": [["Ca", "4e", 0, 0, 0.1615], ["Mg", "4f", "1/3", "2/3", 0.543], ["Cu", "2c", "1/3", "2/3", 0.25], ["P", "2d", "1/3", "2/3", 0.75], ["P", "4f", "1/3", "2/3", 0.0796]], "relaxed_in": "r²SCAN", "starting_structure": "a calculated one, made by putting other elements into a structure from the Materials Project or the Crystallography Open Database and relaxing it with the learned potential PET-OMat"}, "ground_state": {"method": "r²SCAN", "program": "our DFT code", "energy_above_hull_meV_per_atom": 15, "magnetic_order": "none"}, "notes_on_the_results": {"notes": ["The remaining notes are on the crystal's structure and ground state.", "At its size, the gap in r²SCAN is typically 20 to 40% too narrow, by our tests, and can be under half the real one."]}, "run_times": {"this_property": ["Our DFT code, r²SCAN single point with density of states, 2 runs (16 atoms, 192 k-points, 768-point k-mesh for the density of states): 15 to 18 s each on 16 vCPUs (AMD EPYC).", "Of these, the runs added for the analysis of the shells (methods run: r²SCAN) used 4.0 vCPU-minutes.", "Of these, the runs added for the analysis of the band edges (methods run: r²SCAN) used 4.8 vCPU-minutes.", "A calculation may also rest on runs that weren't added for it."]}}